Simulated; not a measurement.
{"formula": "Zr3O", "space_group": "R-3c", "property": "vacancy", "of": {"defect": "O vacancy", "charge": 0}, "method": {"name": "r²SCAN supercell, relaxed in a fixed cell", "program": "dft", "known_error": "In 25 pure metals the vacancy's energy was 0.3 eV from the measured one on average and up to 1.1 eV off, and O's in twelve oxides 0.8 eV and up to 1.9; no alloy or metallic compound was checked, and of magnetic compounds only two oxides, whose O vacancies were 0.3 and 0.9 eV too high."}, "notes": ["It is in a supercell of 48 atoms that repeats every 10.1 Å.", "In the compound the chemical potential of O is at most its element's, and wherever it is lower, the vacancy costs less by as much."], "values": {"formation_energy_with_its_atom_put_in_its_element_eV": 6.11, "the_same_with_no_atom_moved_eV": 6.17, "element_as": "O₂ molecules", "change_of_net_moment_muB": 0.0}, "structure": {"cell": {"a": 5.656, "c": 15.581}, "sites": [["Zr", "18e", 0.3419, 0, 0.25], ["O", "6b", 0, 0, 0]], "relaxed_in": "r²SCAN", "starting_structure": "a measured one from the Crystallography Open Database"}, "ground_state": {"method": "r²SCAN", "program": "dft", "energy_above_hull_meV_per_atom": 0, "magnetic_order": "none"}, "notes_on_the_results": {"notes": ["Relaxing moves the nearest atoms: 6 Zr by 0.01 Å outwards on average.", "A learned potential (PET-OMat) gave DFT its first guess, and found no other low minimum by pushing the atoms around this vacancy."]}, "run_times": {"this_property": ["The learned potential PET-OMat, relaxations of a supercell with a vacancy (47 atoms, 1 defect position): 31 s on 16 vCPUs (AMD EPYC).", "r²SCAN relaxation in a fixed cell, 2 runs (3×3×3 k-mesh): 82 s (47 atoms, 5 steps) and 2.7 min (48 atoms, 3 steps) on 16 vCPUs.", "r²SCAN single point, 5 runs: from 19 s (47 atoms, 3×3×3 k-mesh) to 5.2 min (47 atoms, 180 k-points) on 16 vCPUs (AMD EPYC), summing to 9.0 min.", "r²SCAN single point (8 atoms, 162 k-points): 7 s on 4 vCPUs (AMD EPYC).", "Together these used 3.6 vCPU-hours.", "Its runs, timed or not, include those on the perfect crystal, but not any shared ones behind its element's energy."]}}